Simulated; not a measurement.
{"formula": "K2MgF4", "space_group": "I4/mmm", "property": "refractive index and optical absorption", "method": {"name": "r²SCAN by independent particles, moved to HSE06's gap, without excitons, local fields, phonons or spin–orbit coupling", "program": "dft", "known_error": "In our tests on 54 crystals with direct gaps over 1.2 eV, it missed the refractive index measured below the gap by 3% on average, while Abbe numbers were about a quarter too high, and absorption near the edge was often only half the measured."}, "notes": ["The onsets rest on HSE06's gap, which is too narrow in such halides, and leave out excitons, which lower a real edge and so take back part of that error. In our tests on five, that gap lay from 1.5 eV under the measured edge of absorption to 0.3 above it.", "The remaining notes are on the crystal's structure and ground state.", "The gap of a halide in r²SCAN is typically 25 to 35% too narrow, by our tests."], "values": {"refractive_index_at_long_wavelengths": 1.4, "electronic_permittivity": 1.95, "refractive_index_at_589_nm": 1.4, "birefringence_at_long_wavelengths": 0.001, "birefringence_at_589_nm": 0.001, "abbe_number": 120, "onset_of_direct_absorption_at_1_per_μm_eV": 9.01, "onset_above_band_gap_eV": 0.17, "onset_of_direct_absorption_at_10_per_μm_eV": 9.6, "direct_absorption_at_589_nm_per_μm": 0, "efficiency_of_an_ideal_solar_cell_0.5_μm_thick_by_direct_absorption_percent": 0.0}, "measured": ["Measured: refractive index 1.379 (tetragonal, at 589 nm, in the basal plane).", "Measured: refractive index 1.377 (at 589 nm, least principal value)."], "structure": {"cell": {"a": 3.959, "c": 13.126}, "sites": [["K", "4e", 0, 0, 0.3524], ["Mg", "2a", 0, 0, 0], ["F", "4c", 0, 0.5, 0], ["F", "4e", 0, 0, 0.1522]], "relaxed_in": "r²SCAN", "starting_structure": "a calculated one from the Materials Project"}, "ground_state": {"method": "r²SCAN", "program": "dft", "energy_above_hull_meV_per_atom": 0, "magnetic_order": "none"}, "notes_on_the_results": {"notes": ["Every transition is moved up by 1.33 eV, which makes the least direct gap 8.99 eV, as in HSE06. The band gap in HSE06 is 8.83 eV, and without phonons nothing is absorbed between the two.", "The transition across r²SCAN's least direct gap, at Γ, is allowed: its Kane energy 2|p|²/m is 3.55 eV, as a mean over polarisations (5.3 across c and 0.00 along c). That is summed over the 2 transitions within about 0.03 eV of the lowest. Another strong transition lies only 0.10 eV higher, and isn't counted.", "Some polarisation reaches 1 per μm at 8.99 eV, and at 9.08 eV all of them do, a spread of 0.09 eV. By axis, it is first reached at 8.99 eV across c and 9.08 eV along c.", "Up to 16 eV, the mean ε₂, smoothed, has peaks of 1.0 at 11.8 eV and 2.2 at 13.4 eV."]}, "run_times": {"this_property": ["HSE06 single point with band energies (7 atoms, 75 k-points, bands at 4 k-points): 10 s on 16 vCPUs (Intel Xeon).", "r²SCAN single point with independent-particle optics, 2 runs (7 atoms, 147 k-points): 5 s (1 k-point for the optics, 19 empty bands) and 29 s (28 empty bands) on 4 vCPUs (AMD EPYC).", "Together these used 4.9 vCPU-minutes."]}}